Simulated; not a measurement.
{"formula": "Ti2W2Mn", "space_group": "I4/mmm", "property": "magnetic moments under pressure", "method": {"name": "r²SCAN, from cells of slightly less and more volume with the shape and atoms relaxed, at 0 K", "program": "dft", "known_error": "In our tests of r²SCAN on three strongly magnetic metals, the net moment's fall with pressure was within 12% of the measured one in two of them, but three times too small in YFe₂, and in 29 crystals whose d ln m/d ln V was 1 or more, another meta-GGA found no magnetic order in half, and typically differed by a factor of two in the rest."}, "notes": ["The values leave out spin–orbit coupling.", "The remaining notes are on the crystal's structure and ground state.", "r²SCAN can give a metal moments that are too large, or that the real one lacks, and can choose the wrong order."], "structure": {"cell": {"a": 3.15, "c": 15.643}, "sites": [["Ti", "4e", 0, 0, 0.4018], ["W", "4e", 0, 0, 0.2017], ["Mn", "2a", 0, 0, 0]], "relaxed_in": "r²SCAN", "starting_structure": "a calculated one from the Alexandria database"}, "values": {"log_moment_slope_with_log_volume": 1.89, "hydrostatic_bulk_modulus_GPa": 154}, "ground_state": {"method": "r²SCAN", "program": "dft", "energy_above_hull_meV_per_atom": 39, "magnetic_order": "ferromagnetic"}, "notes_on_the_results": {"notes": ["With 2% less and more volume (steps of 0.02 in ln V), and the shape and atoms relaxed, in the same magnetic order, the pressure changes by +3.20 and −2.97 GPa, which is a bulk modulus of 154 GPa. Each 1% of volume changes a by 0.31% and c by 0.38%.", "The integral of the spin density's size, which is 0.92 μB per atom, changes by −3.95% when squeezed and by +3.59% when stretched, so d ln m/d ln V is 1.89. The net moment changes by −0.063 and +0.062 μB per formula unit."]}, "run_times": {"this_property": ["r²SCAN relaxation in a fixed cell, 5 runs (5 atoms, 1,152 k-points, spin-polarised): from 12 s (2 steps) to 17 s (4 steps) on 16 vCPUs (Intel Xeon), summing to 73 s."]}}